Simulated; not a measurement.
{"formula": "Ca6As2N", "space_group": "P2_1/c", "property": "relaxed structure and formation energy", "method": {"name": "r²SCAN+rVV10", "program": "dft", "known_error": "On compounds with a large volume per atom in our tests, it missed measured formation enthalpies by 0.06 eV per atom and volumes by 1.7% on average. Its competing phases and elements may have used any of our builds. Put on one zero, their energies agreed within 0.13 meV per atom in nine of ten, but about one magnetic run in fifty ended in another state."}, "notes": ["A learned potential took the relaxation's first steps, and DFT finished it. No distortion of lower symmetry was looked for, except any that an order of spins or orbitals brings, so the crystal may be unstable against one.", "The hull is built from a list of measured and predicted phases of these elements, in the same method. Most of those were relaxed by a learned potential and then loosely by DFT, which in a few left the potential's cell as it was.", "A label such as Ca1 counts that element's sites, in the structure's order.", "The formation energy is relative to fcc Ca, grey As and N₂ molecules.", "Our list of phases has no other structure of this formula, so none was compared.", "r²SCAN+rVV10 can give a metal moments that are too large, or that the real one lacks, and can choose the wrong order."], "caution": "Some of these results are doubtful; see the notes after them.", "values": {"formation_energy_eV_per_atom": -1.058, "energy_above_hull_meV_per_atom": 73, "cohesive_energy_eV_per_atom": 3.75, "band_gap_eV": 0.0, "states_at_fermi_level_per_eV_per_atom": 0.07, "unenhanced_sommerfeld_coefficient_mJ_per_K2_per_mol_of_atoms": 0.16, "density_g_per_cm3": 2.86, "volume_Å3_per_atom": 26.06, "magnetic_order": "ferromagnetic", "kind_of_order_is_decided_in_this_method": false, "net_moment_μB_per_formula_unit": 1.0, "dimensions_of_bonding": 3, "is_polar": false, "nearest_neighbours_Å": {"Ca–N": 2.38, "Ca–As": 2.93}, "neighbours": {"Ca1": "1 N at 2.38 Å and 2 As at 2.97 and 3.06 Å [CaNAs₂, with angles of 90, 105 and 132°]", "Ca2": "1 N at 2.48 Å and 3 As (1 at 3.07, 1 at 3.10 and 1 at 3.20 Å) [CaNAs₃, with angles of 83 to 158°]", "Ca3": "1 N at 2.42 Å and 3 As (1 at 2.93, 1 at 3.01 and 1 at 3.28 Å) [CaNAs₃, with angles of 88 to 146°]", "As": "8 Ca at 2.93 to 3.28 Å", "N": "6 Ca (2 at 2.38, 2 at 2.42 and 2 at 2.48 Å) [NCa₆ octahedron, angles 87 to 93°]"}, "shortest_distances_of_other_pairs_Å": {"Ca–Ca": 3.37}, "lowest_mixture_of_other_formulas": [{"formula": "Ca3AsN", "space_group": "Pnma", "share_of_atoms": 0.556, "formation_energy_eV_per_atom": -1.329, "structure_is_from": "the Materials Project"}, {"formula": "Ca5As3", "space_group": "P6_3/mcm", "share_of_atoms": 0.296, "formation_energy_eV_per_atom": -1.325, "structure_is_from": "the Materials Project"}, {"formula": "Ca", "share_of_atoms": 0.148}], "energy_above_that_mixture_meV_per_atom": 73}, "structure": {"cell": {"a": 6.586, "b": 7.704, "c": 11.216, "beta": 124.49}, "sites": [["Ca", "4e", 0.1318, 0.0335, 0.2448], ["Ca", "4e", 0.2084, 0.7137, 0.054], ["Ca", "4e", 0.3623, 0.1569, 0.0559], ["As", "4e", 0.2919, 0.1069, 0.7438], ["N", "2a", 0, 0, 0]], "relaxed_in": "r²SCAN+rVV10", "before_relaxation": {"source": "a calculated one from the Alexandria database", "space_group": "P2_1/c", "cell": {"a": 6.657, "b": 7.633, "c": 11.482, "beta": 124.58}, "sites": [["Ca", "4e", 0.1367, 0.0324, 0.2437], ["Ca", "4e", 0.2136, 0.7105, 0.0525], ["Ca", "4e", 0.3571, 0.1639, 0.0545], ["As", "4e", 0.2893, 0.1012, 0.7464], ["N", "2a", 0, 0, 0]]}}, "notes_on_the_results": {"notes": ["The states at the Fermi level are averaged over about 0.1 eV. Its bands overlap so little that this average may be what gives it most of them, so they and the Sommerfeld coefficient are only rough.", "Through its 2 As and 1 N, Ca1 shares edges with 3 Ca, and corners with 13 Ca (Ca–N/As–Ca 73 to 180°). Through its 3 As and 1 N, Ca2 shares edges with 5 Ca, and corners with 16 Ca (Ca–N/As–Ca 73 to 180°). Through its 3 As and 1 N, Ca3 shares edges with 6 Ca, and corners with 14 Ca (Ca–As/N–Ca 73 to 180°).", "The magnetic order is undecided, since a rougher run with opposed spins, which are slight within the atomic spheres, ended near or below parallel spins and wasn't followed up.", "It has no gap, as the valence and conduction bands overlap, by at least 0.14 eV.", "Its bands, in r²SCAN+rVV10, touch or overlap only slightly, and that functional can close a real gap."]}, "run_times": {"relaxation_and_ground_state": ["The learned potential PET-MAD, first guess at the structure, which DFT may not use (18 atoms): 13 s on 4 vCPUs (AMD EPYC).", "r²SCAN+rVV10 single point, 13 runs (18 atoms): from 5 s (72 k-points, light settings) to 44 s (72 k-points, spin-polarised, light settings) on 16 vCPUs (AMD EPYC), summing to 4.0 min.", "r²SCAN+rVV10 relaxation, 2 runs (18 atoms, 90 k-points, 6 steps): 45 s and 56 s (spin-polarised) on 16 vCPUs.", "r²SCAN+rVV10 single point with band energies, 4 runs (18 atoms, 200 k-points, spin-polarised): from 48 s (bands at 34 k-points) to 2.1 min (bands at 162 k-points) on 16 vCPUs, summing to 6.8 min.", "Together these used 3.3 vCPU-hours."]}}